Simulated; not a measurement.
{"film": "amorphous Al–Sn–Zn oxide (Al:Sn:Zn = 1:2:4)", "defect": "one H in an oxygen vacancy", "series": "Single H atoms in oxygen vacancies in amorphous Al–Sn–Zn oxide (Al:Sn:Zn = 1:2:4), from site to site", "method": "Plane-wave PAW DFT in our DFT code, at the one k-point (¼, ¼, ¼) and at the film's own fixed lattice. r²SCAN found the structures, with the middle of a smooth cutoff at 330 eV in the searches and then at 540 eV. HSE06, DD-PBE0 and HISS are single points at those structures, at 510 eV. DD-PBE0 has 1/ε∞ = 0.287 of exact exchange, by the film's calculated ε∞, and HISS is a double range-separated hybrid. An even number of electrons was relaxed without spin, and then tested for a lower magnetic state in r²SCAN, but in the hybrids only at saddles with a narrow gap. \"HSE06, relaxed\" is no single point, but has each structure converged again in HSE06. At each charge DFT relaxed starting structures about the site, and for a full shell that stayed there a learned potential proposed more. The lowest form at the site was taken, which needn't be the lowest in the cell. Where hops were searched, it then settled, step by step, into any lower minimum that it reaches with its electrons kept, either over less than 0.2 eV or, if that minimum is no hop away, by a way no higher than its lowest hop. Values are for the settled form unless they say otherwise. Only forms with the H on metal were searched, and a hydroxyl beside trapped electrons may lie lower, as one did by 1.1 eV in r²SCAN in a cell of amorphous SnO₂. Further electrons count as the defect's if a metal within 4.2 Å of the H has a good share of them, so their trap may be a new bond beside it. Some starts at −1 moved metals, an O or the H by 1 to 3 Å to make room for one, and how fast such a form arises is unknown. The learned potential followed up only the first round of those starts, and only where that gave a new or lower form. A formation energy has the Fermi level at the conduction edge, counts O from ½O₂ and H from ½H₂ at rest, and has Kumagai and Oba's correction for a charge's images. A level (q/q′) is the Fermi level at which those charges tie. Levels are counted from the same method's conduction edge in the perfect cell, with its atoms at rest, so a negative one is in the gap and a positive one in the band. That edge is at Γ, from a 2×2×2 mesh. Electrons that spread over more than a quarter of the atoms are the band's, and give no value. Atoms' shares and charges, lengths and harmonic wavenumbers are r²SCAN's. A free energy adds the ideal gas and three modes for each atom that comes or goes, and no other change in the film's vibrations or edges. To see whether the glass itself had relaxed, each full shell's form was undone, with any missing O put back in the best of up to 25 holes. A form one hop away wasn't, and may include such a gain. It's the end of one of the lowest few hops, and others may end lower. A metal counts as bonded to O and to H within 2.35 and 2.2 Å for Al, 2.6 and 2.35 Å for Sn and 2.5 and 2.25 Å for Zn. A bond to O is broken or made if it passes that by 0.15 Å on both sides. Coordinates are in Å from the O, the vacant site, the H or the middle of two H.", "film's_making": "The film is modelled by 6 cubic and periodic cells of 165 atoms, with no surface and no hydrogen of their own. They're fully oxidised (Al at +3, Sn at +4, Zn at +2), so no cation dopes them, and they have no carriers. A learned potential cooled each from a melt, at 30 K/ps from 1,900 to 700 K, at no pressure. Its cations began mixed at random, and cells so small can't show whether they would separate. r²SCAN relaxed the cells to zero pressure, though a cube keeps a shear stress, mostly of 1 to 2 GPa, and aged them: it put a vacancy (neutral, and +2) or a proton at each O, or a hydride beside each metal atom, relaxed, undid that and relaxed again, and kept forms that were over 0.04 eV lower with no O–O or metal–metal bond. A wider search can still find lower ones. A sputtered or ALD film isn't made so, and its structure may differ.", "known_errors": "A random sample of defects was repeated, across some tens of amorphous oxides of In or Sn with various other cations. At the same structures, 34 r²SCAN levels differed in VASP by 0.03 eV, and 70 formation energies by 0.05 (root mean squares; 2 and 4% of the gap). From each method's conduction edge, 136 levels lay on average 0.53 eV higher in r²SCAN than in the RPA with G₀W₀'s edge, and 0.38 higher in HSE06 (20 and 14% of G₀W₀'s gap). DD-PBE0's and HISS's differed from the RPA's by 2 and 4% of it (root mean squares), though their gaps are 19 and 23% wider. None of those was a one-electron level, or that of a hydroxyl's own search. The following tests are of the same methods in amorphous In–Ga–Zn oxides, and not in this film. At 34 sites r²SCAN's search was repeated with twice the effort and another seed. Of their 60 forms, 49 kept their energy within 0.05 eV. Seven came out lower, by up to 0.4 eV (about 30% of r²SCAN's gap), and four higher, by up to 0.75. Forms in five compositions were relaxed again in cells eight times as large, in r²SCAN at the lower cutoff and with no new search. Some bare vacancies then gave their electrons to the band, and fell by 0.4 to 1.5 eV (30% of r²SCAN's gap or more), so the small cell can hold forms that a film wouldn't. They were all three neutral ones whose filled level lay within 0.3 eV of the conduction edge, three of 13 from there to 0.7, and seven of nine at +1 within 0.6, but none of 13 deeper forms. With electrons kept at the defect, 39 levels moved by 0.05 eV (root mean square; 4% of that gap), and 81 formation energies by 0.06, but 20 others, in which more than five atoms move over 0.5 Å, by 0.18 (15%). Those tests were made before starts that rearrange the film were added at −1. With about twice the starts, that form's energy then stayed within 0.05 eV at 11 of 16 sites, fell at two, by up to 0.7 eV (about half of r²SCAN's gap), and rose at three, by up to 0.5. In cells eight times as large, 20 forms with two electrons trapped beside one H were relaxed again too. Five of the nine whose filled level lay over r²SCAN's conduction edge or within 0.3 eV of it gave them to the band, but none of 11 deeper ones. With their electrons kept, their levels moved by 0.05 eV (root mean square; 3% of r²SCAN's gap).", "lab_check": "Nothing that this method gives for defects in this film has been checked against measurements. Against six measured amorphous oxides with Sn or Mg, HSE06's gaps were on average 31% too narrow, and HISS's and DD-PBE0's 12 and 15% off (root mean squares). What follows is of the same method in oxides of In, Ga and Zn alone. We found no measured thermodynamic level or formation energy of this defect in an amorphous film, so those and their trends with composition are unchecked. In crystalline ZnO, r²SCAN makes H on an O site a shallow donor, as is observed. Five of hydrogen's harmonic wavenumbers in crystalline ZnO and In₂O₃ were 5.3% from measured ones in r²SCAN (root mean square, with the stretches' anharmonicity taken out), which just misses our bar of 5%. This defect's two were 8% low and 5% high. HSE06's gap of amorphous InGaZnO₄ is 21% under measured ones, and DD-PBE0's and HISS's are 8 to 9% over.", "cell": {"atoms": "Al10 Sn20 Zn40 O95", "side_Å": 12.63, "film's_density_g/cm³": 5.56}, "site": "cell 1, site 97 (AlSnZn), an O that was chosen at random, apart from its cell's others", "that_O_in_the_perfect_film": {"its_metals_(and_how_many_O_each_has)": "Al at 1.76 Å (4 O), Zn at 2.03 Å (5 O), Sn at 2.04 Å (6 O)", "Bader_charge_e": -1.46, "electron's_potential_energy_over_the_mean_at_O_eV": -0.04, "atoms_within_3.5_Å_xyz": "O 0.00 0.00 0.00; Al 1.54 -0.24 0.82; Zn -1.20 1.39 0.86; Sn -0.91 -1.77 0.45; O 1.18 -1.92 1.34; O -2.12 -0.42 1.55; O -1.69 1.83 -1.16; O 1.65 0.89 2.11; Zn 0.13 2.53 -1.31; O -2.28 -1.52 -1.09; O 2.95 0.08 -0.13; O 0.29 -2.86 -0.81; O 0.26 2.89 0.69; Zn -1.99 0.17 -2.31; O 1.83 1.90 -1.93; Zn 1.28 0.46 -3.12"}, "cell's_gap_eV": {"r²SCAN": 1.53, "HSE06": 2.68, "DD-PBE0": 3.75, "HISS": 3.61, "HSE06, relaxed": 2.73}, "calculated_static_permittivity_in_the_correction": 12.4, "charges": [{"charge": "+1", "starting_structures": "28", "hydrogen_is": "H on metal", "hydrogen": [{"nearest_O_Å": 2.614, "its_metals": "Sn at 1.78 Å (5 O)", "Bader_charge_e": -0.44}], "from_the_chosen_site_Å": 0.63, "film's_change": {"furthest_move": "O by 1.82 Å", "move_over_0.5_Å": "14 O, 9 Zn, 2 Al and 1 Sn", "bonds_broken": "3 Sn–O and 13 Zn–O", "bonds_made": "1 Al–O, 2 Sn–O and 10 Zn–O"}, "atoms_within_3.5_Å_xyz": "H 0.00 0.00 0.00; Sn -0.71 -1.43 0.78; Zn -1.78 0.48 -1.66; Zn -0.90 1.87 1.52; O -2.20 -1.24 -0.67; O 1.16 -1.62 1.75; O -1.50 2.16 -0.54; O -1.83 0.05 1.97; Al 2.00 -0.03 1.85; O 1.00 1.37 2.16; O 0.41 -2.74 -0.35; Zn 1.41 0.61 -2.39; O 1.86 2.09 -1.21; Zn 0.26 3.03 -0.74; O 3.08 0.35 0.54; O -0.48 0.64 -3.07; O 2.53 -0.88 -2.14", "H's_wavenumbers_cm⁻¹": [1651, 817, 719], "formation_energy_eV": {"r²SCAN": 2.92, "HSE06": 2.98, "DD-PBE0": 3.47, "HISS": 3.55, "HSE06, relaxed": 3.03}, "of_which_the_images'_correction_in_r²SCAN_eV": -0.03, "to_add_for_a_free_energy_eV": {"note": "Those two gases can't be in equilibrium together. In H₂, water sets a far lower potential for O, which wasn't calculated."}}, {"charge": "0", "starting_structures": "10, of which 8 gave electrons to the conduction band", "hydrogen_is": "H on metal", "hydrogen": [{"nearest_O_Å": 2.588, "its_metals": "Al at 1.65 Å (3 O), Zn at 1.85 Å (4 O)", "Bader_charge_e": -0.7}], "trapped_electrons": {"of_the_highest_filled_level": "Sn with 4 O has 32% (and gains 0.65 e)"}, "from_the_chosen_site_Å": 0.25, "film's_change": {"furthest_move": "Sn by 1.96 Å", "move_over_0.5_Å": "1 Sn and 1 Zn", "bonds_broken": "2 Sn–O and 1 Zn–O", "bonds_made": "1 Sn–O and 1 Zn–O"}, "trapped_electrons'_Kohn–Sham_level_eV": {"r²SCAN": -0.76, "HSE06": -1.44, "DD-PBE0": -2.41, "HISS": -2.06, "HSE06, relaxed": -1.42}, "formation_energy_eV": {"r²SCAN": 6.19, "HSE06": 6.07, "DD-PBE0": 6.12, "HISS": 6.41, "HSE06, relaxed": 6.07}}, {"charge": "−1", "starting_structures": "77, of which 31 gave electrons to the conduction band, 13 trapped their charge elsewhere in the film and 2 went to another place or bonding", "hydrogen_is": "H on metal", "hydrogen": [{"nearest_O_Å": 2.514, "its_metals": "Sn at 1.76 Å (5 O)", "Bader_charge_e": -0.43}], "trapped_electrons": {"of_the_highest_filled_level": "Sn with 5 O has 21% (and gains 1.16 e), Al with 3 O has 14% (and gains 0.11 e)", "closest_of_those_metals": "Sn–Al at 2.65 Å, against 3.32 in the perfect film"}, "from_the_chosen_site_Å": 0.52, "film's_change": {"furthest_move": "O by 1.23 Å", "move_over_0.5_Å": "4 O", "bonds_broken": "2 Sn–O", "bonds_made": "3 Zn–O"}, "atoms_within_3.5_Å_xyz": "H 0.00 0.00 0.00; Sn -0.73 -1.40 0.77; Zn -1.00 1.84 1.37; O 0.87 1.56 1.77; Al 1.92 0.18 1.64; O -2.20 -1.24 -0.70; O 1.29 -1.50 1.74; O -1.49 2.06 -0.67; Zn -1.84 0.43 -1.90; O -1.91 -0.02 1.89; O 0.42 -2.64 -0.38; O 3.05 0.41 0.32; Zn 0.26 2.99 -0.96; Zn 1.42 0.75 -2.76; O 1.92 2.18 -1.54; O -0.52 0.86 -3.21; O 2.37 -0.84 -2.37", "H's_wavenumbers_cm⁻¹": [1726, 827, 763], "trapped_electrons'_Kohn–Sham_level_eV": {"r²SCAN": -0.5, "HSE06": -1.19, "DD-PBE0": -2.15, "HISS": -1.78, "HSE06, relaxed": -1.27}, "formation_energy_eV": {"r²SCAN": 5.21, "HSE06": 4.78, "DD-PBE0": 4.39, "HISS": 4.76, "HSE06, relaxed": 4.71}, "of_which_the_images'_correction_in_r²SCAN_eV": 0.07, "to_add_for_a_free_energy_eV": {"for its H, against 0.05 bar of H₂": {"100 °C": 0.32}, "note": "Those two gases can't be in equilibrium together. In H₂, water sets a far lower potential for O, which wasn't calculated."}}], "level_(+1/−1)_from_the_conduction_edge_eV": {"r²SCAN": 1.14, "HSE06": 0.9, "DD-PBE0": 0.46, "HISS": 0.6, "HSE06, relaxed": 0.84}, "stable_charge_at_the_conduction_edge,_before_any_hop": {"r²SCAN": "+1", "HSE06": "+1", "DD-PBE0": "+1", "HISS": "+1", "HSE06, relaxed": "+1"}, "those_methods_agree_on_it": true, "formation_energy_of_this_site's_vacancy_with_no_H,_before_any_settling_elsewhere,_by_charge_eV": {"+2": {"r²SCAN": 3.43, "HSE06": 3.58, "DD-PBE0": 4.51, "HISS": 4.44, "HSE06, relaxed": 3.68}, "0": {"r²SCAN": 4.15, "HSE06": 3.91, "DD-PBE0": 3.97, "HISS": 4.26, "HSE06, relaxed": 3.91}}, "energy_of_filling_it_from_H₂,_for_each_H,_with_electrons_at_the_conduction_edge_eV": {"from charge 0 to +1": {"r²SCAN": -1.23, "HSE06": -0.92, "DD-PBE0": -0.5, "HISS": -0.71, "HSE06, relaxed": -0.88}, "from charge +2 to +1": {"r²SCAN": -0.51, "HSE06": -0.59, "DD-PBE0": -1.04, "HISS": -0.89, "HSE06, relaxed": -0.65}}, "notes": ["At charge +1, the film doesn't go back once the defect is undone, but in r²SCAN stays 0.42 eV over where it began.", "At charge −1, a start whose charge was trapped further off, and so doesn't count as this defect's, lay 1.0 eV lower in the search."], "note_on_the_runs": "A run of rough relaxations has up to four, with the time of all and the steps of the longest.", "run_times": ["rough r²SCAN relaxations of a search, in our DFT code, 61 runs (165 atoms): 58 to 2,086 s each on 4 vCPUs (AMD EPYC, Intel Xeon).", "relaxations with a learned potential, and not DFT, 2 runs (165 atoms): 7 s each on one shared H100.", "r²SCAN relaxation and single point, in our DFT code, 5 runs (165 atoms): 166 to 692 s each on 8 vCPUs (AMD EPYC, Intel Xeon).", "single points in HSE06, DD-PBE0, HISS, with the search for lower states, in our DFT code, 3 runs (165 atoms): 41 to 148 s each on one H100.", "HSE06 relaxation and single point, in our DFT code, 3 runs (165 atoms): 26 to 57 s each on one H100.", "r²SCAN force constants by finite differences, in our DFT code, 3 runs (165 atoms): 274 to 434 s each on 8 vCPUs (Intel Xeon).", "the molecule O₂ in each method, in our DFT code (2 atoms): 88 s on one H200.", "the molecule H₂ in each method, in our DFT code (2 atoms): 43 s on one H200.", "single points in HSE06, DD-PBE0, HISS, with the search for lower states, in our DFT code (165 atoms): 1,815 s on 16 vCPUs (Intel Xeon).", "HSE06 relaxation and single point, in our DFT code (165 atoms): 340 s on 16 vCPUs (AMD EPYC).", "single points in r²SCAN, HSE06, DD-PBE0, HISS, with the search for lower states, in our DFT code (165 atoms): 2,379 s on 32 vCPUs (AMD EPYC).", "single points in HSE06, with the search for lower states, in our DFT code (165 atoms): 39 s on one H100."]}